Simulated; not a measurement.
{"formula": "ZrZn2", "space_group": "Fd-3m", "property": "relaxed structure and ground state", "method": {"name": "vdW-DF-cx", "program": "VASP 6.6.1", "in_general": "The crystal is relaxed with density functional theory in VASP, a plane-wave PAW code, using vdW-DF-cx, a nonlocal van der Waals functional, with spin. DFT starts from a learned potential's guess (PET-MAD or PET-OMat) where that lies near the starting structure, and from the starting structure too where the guess goes far. A few collinear magnetic orders are tried wherever a moment survives, and the relaxation keeps the starting symmetry unless such an order lowers it. All this is at 0 K, for perfectly ordered crystals, without zero-point energy, spin–orbit coupling or a Hubbard U. VASP gives the energies, forces and stresses, and our own optimiser moves the atoms and the cell, with the stress corrected for the finite cutoff."}, "structure": {"origin_choice": 2, "cell": {"a": 7.302}, "sites": [["Zr", "8a", 0.125, 0.125, 0.125], ["Zn", "16d", 0.5, 0.5, 0.5]], "relaxed_in": "vdW-DF-cx", "starting_structure": "a measured one from the Crystallography Open Database", "before_relaxation": {"space_group": "Fd-3m", "origin_choice": 2, "cell": {"a": 7.397}, "sites": [["Zr", "8a", 0.125, 0.125, 0.125], ["Zn", "16d", 0.5, 0.5, 0.5]]}}, "values": {"volume_Å3_per_atom": 16.22, "density_g_per_cm3": 7.57, "formation_energy_eV_per_atom": -0.324, "band_gap_eV": 0.0, "magnetic_order": "ferromagnetic", "net_spin_moment_μB_per_formula_unit": 0.82, "largest_atomic_spin_moment_μB": 0.49}, "measured": ["Measured at an unlisted temperature: a = 7.397 Å (Schreurs et al., Materials Research Bulletin 24, 1141, 1989; COD 1540924). The relaxed volume is 3.8% smaller."], "notes_on_the_results": {"notes": ["Relaxed ZrZn₂: space group Fd-3m, 6 atoms in the primitive cell, 16.22 Å³ per atom, 7.57 g/cm³", "Neighbours: Zr has 12 Zn at 3.03 Å and 4 Zr at 3.16 Å. Zn has 6 Zn at 2.58 Å and 6 Zr at 3.03 Å [icosahedron].", "Formation energy: −0.324 eV per atom, from hcp Zr (space group P6_3/mmc) and hcp Zn (space group P6_3/mmc).", "Magnetism: ferromagnetic, with a net moment of 0.82 μB per formula unit (μ₀M = 0.197 T). The moments within atomic spheres, whose radii are about 0.4 of each atom's shortest bond and so grow with it, are Zr 0.49 μB.", "This is the lowest state found from seven collinear starts. On the structure relaxed from parallel spins, rougher runs with fewer k-points give the states these energies in meV per Zr, by the share of Zr–Zr pairs that are opposed: parallel, 0; 1/4 at 3.16 Å and 7/12 at 6.05 Å (0.3 μB on Zr), +17.6; 1/4 at 3.16 Å and 3/4 at 6.05 Å (0.3 μB on Zr), +19.5; no moments, +28. With each relaxed and with the full k-points, the best other state of short period lies 22 meV per Zr higher. An order that turns over less often, as with two layers up and two down, or unevenly, as with one spin in four, lies closer to parallel spins, at +17.6 meV per Zr in the rougher runs, but isn't counted as the best other state.", "Band gap (vdW-DF-cx): none, so it is a metal. The density of states at the Fermi level, averaged over about 0.1 eV, is 0.68 per eV per atom. Its spin polarisation is 49%, in favour of the minority spin."]}, "run_times": {"this_calculation": ["VASP, vdW-DF-cx single point, 10 runs: from 18 s (6 atoms, 6×6×6 k-mesh, light settings) to 9.3 min (12 atoms, 108 k-points, spin-polarised, light settings) on 16 vCPUs, summing to 20 min.", "VASP, vdW-DF-cx single point (24 atoms, 108 k-points, spin-polarised, light settings): 4.7 min on 32 vCPUs (Intel Xeon).", "The learned potential PET-OMat, finite-difference Hessian to precondition DFT's relaxation, 2 runs: 9 s (12 atoms) and 13 s (6 atoms) on 4 vCPUs (AMD EPYC).", "VASP, vdW-DF-cx relaxation, 2 runs (spin-polarised): 75 s (6 atoms, 6×6×6 k-mesh, 2 steps) and 9.2 min (12 atoms, 256 k-points, 3 steps) on 16 vCPUs.", "VASP, vdW-DF-cx single point with band energies (6 atoms, 8×8×8 k-mesh, bands at 51 k-points, spin-polarised): 81 s on 16 vCPUs (AMD EPYC).", "Together these used 11 vCPU-hours."]}}